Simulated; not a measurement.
{"material": "amorphous SiO₂/largely crystalline HfO₂ with an oxide layer of 50% Al and 50% Bi", "family": "dipole layers between amorphous silica and largely crystalline hafnia", "design": {"dopant": "Bi", "codopant": "Al", "share": 50}, "added_cations_1e14_per_cm2": {"Al": 3.63, "Bi": 3.63}, "method": "Learned potentials made this structure. NEP89 quenched the two films, and PET-MAD relaxed them, and then, with every mass set to 25 u, melted the middle of the stack at 5000 K, held it at 3200 K for 4.5 ps, cooled it to 1400 K in 9 ps and then to 100 K, and relaxed it. r²SCAN at 500 eV (PAW, Γ point, dipole correction) then relaxed it for up to 12 steps, towards 0.12 eV/Å. Atoms tagged 0 stayed where the potentials put them, and those tagged 2 moved as one body. The undoped stacks' and crystalline oxides' values were calculated beforehand in the DFT code, with the same PAW files. A threshold shift is the vacuum step of a blank, which is the same stack with a layer of HfO₂, less this stack's.", "check_against_measurements": "This method missed its check: for six elements, differences between mean shifts were 0.32 V off, where 0.25 was allowed and predicting no change gives 0.44. That supports a large change's direction, and not its size. The other quantities are unchecked. Measured with Al alone, in other stacks: +40 mV for each 10¹⁴/cm² (Suarez-Segovia et al., IEEE Electron Device Letters), and +0.12 V for 0.56 nm of its oxide (Zheng et al., IEEE Transactions on Electron Devices, 2022). No measured shift was compared for Bi.", "limits": "There is no silicon channel, gate metal or fixed charge, and the layer was put at the interface by hand. The potentials have no explicit long-range electrostatics. PET-MAD's energies favour large dipoles more than r²SCAN's do, so it probably exaggerates differences between layers. The slab's free faces can set its gap. The melt's height is fixed by an assumed volume for each oxide, which the added thickness mostly repeats.", "note": "This is one small glass. Its step scatters from glass to glass by 0.6 to 1.2 V, depending on the layer, so only the mean of many is a prediction. A state's shares are as the DFT code divides it among the atoms, and another division would give other shares.", "zero_of_the_shifts": "The blank only adds HfO₂ to HfO₂, which should shift nothing, yet its vacuum step lies 0.26 ± 0.05 V from that of the stack with no layer, for an unknown cause. So the zero of these shifts is unsure by about that much, and those from the blank were mostly more negative than the measured ones.", "threshold_shift_of_all_cells_V": {"mean": -0.333, "standard_error": 0.073, "cells": 126, "mean_from_the_stack_with_no_layer": -0.07}, "r2SCAN": {"vacuum_step_hafnia_less_silica_eV": -0.922, "slab_gap_eV": 3.59, "highest_filled_state_shares": {"O": 0.94, "Si": 0.0, "Hf": 0.03, "Al": 0.02, "Bi": 0.01}, "lowest_empty_state_shares": {"O": 0.43, "Si": 0.01, "Hf": 0.06, "Al": 0.01, "Bi": 0.49}, "threshold_shift_V": 0.148, "largest_force_left_eV_per_angstrom": 0.096, "dopants": {"Al": {"effective_coordination_number": 4.27, "oxygen_bond_angstrom": 1.817, "share_of_its_oxygens_on_Si": 0.27, "share_of_its_oxygens_on_Hf": 0.6}, "Bi": {"effective_coordination_number": 3.75, "oxygen_bond_angstrom": 2.231, "share_of_its_oxygens_on_Si": 0.43, "share_of_its_oxygens_on_Hf": 0.57}}, "Si_O_Si_bridges": 43, "oxygens_on_one_Si": 10, "O_O_bonds": 0}, "structure_from_the_learned_potentials": {"cell_angstrom": [10.5, 10.5, 29.0], "elements": "O O O O O O Si O O O O Si O Si O O O O O O Si Si O O O Si O O Si Si O O Si O O O Si Si O O O Si O Si O Si O O O O O Si Si Si O O Si Si O Si O Si O Si O O O Si O O O Si O O O Hf O O O Hf Hf Hf O O O Hf Hf O O O O O O O O O O O Hf O O Hf O Hf O Hf O O Hf Hf O O Hf O O Hf Hf Hf O O O O O Hf Hf Hf O O O O O O Hf O O O Hf Hf O O Hf Hf O O O O O Al O O Bi Al O O Al O O Bi Bi O O O Al Bi", "tags": "10001101011011010100010001101011110100110100101110011000110110110010001012112222121121221212222111111221211221212112211222212111121221121112221211111111111111111111", "positions_angstrom": [[0.85, 5.803, 14.06], [0.661, 9.747, 8.117], [6.392, 0.08, 5.852], [7.056, 6.276, 7.742], [1.736, 2.741, 12.035], [6.619, 4.364, 9.614], [3.548, 4.322, 8.364], [3.226, 0.569, 12.021], [1.014, 5.761, 5.494], [1.825, 8.887, 10.296], [5.224, 9.079, 12.746], [2.032, 4.522, 5.793], [4.353, 6.947, 11.335], [7.422, 8.913, 9.632], [0.21, 8.219, 5.999], [8.693, 2.027, 9.409], [8.786, 9.761, 6.842], [3.467, 5.282, 9.656], [6.623, 9.384, 8.267], [3.448, 2.837, 9.012], [7.683, 5.137, 8.673], [5.627, 7.75, 11.984], [4.848, 4.446, 7.395], [6.923, 8.059, 5.917], [3.56, 4.6, 5.142], [9.782, 6.864, 9.28], [5.028, 4.257, 11.59], [0.083, 6.417, 7.906], [1.609, 10.18, 9.372], [8.781, 2.547, 7.867], [6.652, 7.944, 10.701], [2.784, 5.178, 12.405], [9.802, 10.364, 12.757], [0.81, 0.436, 13.0], [0.452, 0.403, 5.739], [9.071, 9.854, 14.066], [10.4, 6.648, 6.296], [6.131, 1.59, 6.42], [1.693, 7.725, 12.588], [0.778, 5.155, 16.637], [1.228, 3.154, 5.344], [2.185, 6.45, 13.405], [7.602, 1.926, 6.979], [0.953, 1.858, 6.305], [0.297, 6.879, 10.53], [5.069, 4.354, 5.788], [8.744, 5.724, 9.717], [7.566, 10.317, 10.387], [6.736, 2.205, 11.147], [2.431, 1.623, 6.915], [10.278, 2.245, 7.36], [1.726, 1.155, 11.848], [8.046, 1.306, 10.716], [3.51, 1.493, 8.107], [5.62, 2.829, 5.468], [5.017, 1.381, 7.573], [0.491, 4.625, 15.175], [6.561, 3.835, 11.163], [8.871, 6.285, 5.809], [3.967, 5.408, 11.177], [1.055, 0.833, 10.372], [7.275, 6.494, 6.151], [7.674, 4.407, 12.15], [0.815, 8.181, 11.325], [2.263, 4.556, 7.405], [8.531, 4.134, 7.735], [8.855, 8.221, 9.198], [10.399, 9.663, 6.672], [6.222, 5.468, 5.396], [3.064, 0.186, 8.916], [10.033, 9.057, 11.768], [7.186, 9.444, 6.732], [7.906, 9.649, 16.893], [4.078, 10.331, 23.846], [4.021, 9.471, 20.188], [9.38, 8.026, 19.801], [9.315, 2.684, 21.845], [7.575, 7.891, 23.801], [7.58, 10.333, 23.849], [5.826, 3.932, 23.429], [5.907, 2.809, 19.551], [7.577, 1.273, 22.324], [0.142, 10.315, 16.4], [7.373, 1.41, 20.012], [4.076, 2.638, 23.796], [0.684, 0.388, 18.17], [4.081, 6.518, 22.323], [9.328, 0.154, 22.035], [4.139, 6.948, 20.057], [4.075, 5.081, 23.854], [2.448, 9.752, 17.992], [2.321, 2.678, 21.844], [0.581, 5.078, 23.858], [9.323, 7.932, 21.843], [5.83, 0.155, 22.032], [7.662, 6.762, 20.312], [1.705, 3.543, 14.833], [6.179, 7.148, 18.25], [2.179, 2.873, 19.666], [2.744, 4.629, 18.802], [7.653, 3.984, 20.113], [5.83, 9.183, 23.421], [5.824, 2.681, 21.841], [4.157, 6.032, 18.162], [7.576, 5.082, 23.858], [9.223, 2.719, 19.632], [6.307, 2.454, 17.545], [0.571, 2.636, 23.799], [9.325, 3.932, 23.433], [5.715, 8.527, 19.827], [5.829, 5.402, 22.039], [4.06, 2.12, 19.987], [7.578, 6.521, 22.329], [2.32, 7.084, 18.132], [8.342, 1.567, 15.54], [2.331, 9.18, 23.421], [0.582, 6.515, 22.326], [5.293, 6.37, 15.083], [9.36, 6.583, 18.364], [2.337, 7.927, 21.837], [7.57, 2.639, 23.801], [4.085, 7.888, 23.794], [9.329, 5.406, 22.046], [2.407, 8.431, 19.703], [4.077, 1.269, 22.321], [0.811, 5.662, 18.524], [0.683, 6.845, 20.24], [7.827, 9.28, 19.729], [0.582, 1.541, 20.161], [0.586, 7.886, 23.793], [5.907, 9.806, 18.227], [2.329, 5.4, 22.036], [9.328, 9.184, 23.426], [1.862, 2.027, 17.874], [8.656, 3.946, 17.827], [0.579, 10.327, 23.852], [7.535, 5.517, 18.79], [7.72, 3.205, 16.224], [5.585, 4.72, 18.871], [2.326, 0.152, 22.032], [0.577, 1.268, 22.326], [2.327, 3.931, 23.429], [3.811, 0.34, 15.266], [5.83, 7.93, 21.837], [0.439, 9.31, 19.515], [4.346, 5.046, 16.356], [6.78, 4.722, 15.046], [9.006, 10.44, 15.719], [9.442, 4.212, 14.958], [4.044, 2.887, 14.029], [2.778, 9.084, 16.012], [7.596, 0.099, 18.505], [3.402, 6.819, 14.342], [0.324, 4.024, 19.598], [2.598, 3.504, 13.272], [6.13, 6.647, 13.11], [9.181, 1.104, 18.35], [3.578, 2.794, 16.129], [8.153, 5.717, 13.701], [6.846, 7.415, 15.64], [4.554, 7.899, 16.537], [9.031, 1.088, 11.972], [6.405, 8.531, 16.952], [4.828, 0.616, 13.325]]}, "structure_after_r2SCAN": {"cell_angstrom": [10.5, 10.5, 29.0], "elements": "O O O O O O Si O O O O Si O Si O O O O O O Si Si O O O Si O O Si Si O O Si O O O Si Si O O O Si O Si O Si O O O O O Si Si Si O O Si Si O Si O Si O Si O O O Si O O O Si O O O Hf O O O Hf Hf Hf O O O Hf Hf O O O O O O O O O O O Hf O O Hf O Hf O Hf O O Hf Hf O O Hf O O Hf Hf Hf O O O O O Hf Hf Hf O O O O O O Hf O O O Hf Hf O O Hf Hf O O O O O Al O O Bi Al O O Al O O Bi Bi O O O Al Bi", "tags": "10001101011011010100010001101011110100110100101110011000110110110010001012112222121121221212222111111221211221212112211222212111121221121112221211111111111111111111", "positions_angstrom": [[0.943, 6.001, 14.007], [0.661, 9.747, 8.117], [6.392, 0.08, 5.852], [7.056, 6.276, 7.742], [1.869, 2.85, 11.963], [6.616, 4.367, 9.597], [3.548, 4.322, 8.364], [3.287, 0.634, 11.953], [1.014, 5.761, 5.494], [1.835, 8.898, 10.237], [5.275, 9.166, 12.697], [2.032, 4.522, 5.793], [4.406, 7.031, 11.267], [7.469, 8.953, 9.606], [0.21, 8.219, 5.999], [8.698, 2.068, 9.408], [8.786, 9.761, 6.842], [3.484, 5.323, 9.624], [6.623, 9.384, 8.267], [3.448, 2.837, 9.012], [7.683, 5.137, 8.673], [5.67, 7.845, 11.918], [4.848, 4.446, 7.395], [6.923, 8.059, 5.917], [3.56, 4.6, 5.142], [9.79, 6.876, 9.282], [5.042, 4.331, 11.556], [0.083, 6.417, 7.906], [1.605, 10.209, 9.359], [8.781, 2.547, 7.867], [6.708, 7.986, 10.657], [2.833, 5.305, 12.361], [9.878, 10.49, 12.708], [0.871, 0.588, 12.945], [0.452, 0.403, 5.739], [9.176, 10.002, 14.037], [10.4, 6.648, 6.296], [6.131, 1.59, 6.42], [1.768, 7.866, 12.538], [0.894, 5.393, 16.551], [1.228, 3.154, 5.344], [2.291, 6.603, 13.349], [7.602, 1.926, 6.979], [0.953, 1.858, 6.305], [0.274, 6.925, 10.557], [5.069, 4.354, 5.788], [8.739, 5.747, 9.713], [7.614, 10.355, 10.362], [6.716, 2.224, 11.128], [2.431, 1.623, 6.915], [10.278, 2.245, 7.36], [1.805, 1.265, 11.788], [8.049, 1.353, 10.706], [3.51, 1.493, 8.107], [5.62, 2.829, 5.468], [5.017, 1.381, 7.573], [0.634, 4.807, 15.105], [6.558, 3.859, 11.148], [8.871, 6.285, 5.809], [4.001, 5.494, 11.135], [1.083, 0.891, 10.342], [7.275, 6.494, 6.151], [7.694, 4.401, 12.123], [0.833, 8.246, 11.297], [2.263, 4.556, 7.405], [8.531, 4.134, 7.735], [8.887, 8.245, 9.163], [10.399, 9.663, 6.672], [6.222, 5.468, 5.396], [3.064, 0.186, 8.916], [10.087, 9.176, 11.726], [7.186, 9.444, 6.732], [8.196, 9.9, 16.839], [4.269, 10.858, 23.664], [4.192, 9.951, 19.968], [9.549, 8.5, 19.608], [9.505, 3.212, 21.662], [7.765, 8.418, 23.618], [7.771, 10.861, 23.667], [6.016, 4.46, 23.246], [6.083, 3.281, 19.398], [7.768, 1.801, 22.142], [0.344, 10.755, 16.218], [7.564, 1.891, 19.813], [4.266, 3.166, 23.614], [0.888, 0.849, 17.978], [4.271, 7.046, 22.141], [9.518, 0.682, 21.853], [4.307, 7.442, 19.873], [4.266, 5.609, 23.672], [2.627, 10.18, 17.794], [2.511, 3.206, 21.661], [0.771, 5.605, 23.676], [9.513, 8.46, 21.661], [6.02, 0.683, 21.849], [7.872, 7.229, 20.132], [1.816, 3.72, 14.764], [6.37, 7.585, 18.112], [2.361, 3.349, 19.505], [2.914, 5.111, 18.704], [7.844, 4.451, 19.969], [6.021, 9.711, 23.239], [6.014, 3.209, 21.658], [4.328, 6.461, 18.01], [7.766, 5.61, 23.676], [9.401, 3.175, 19.449], [6.355, 2.886, 17.349], [0.761, 3.163, 23.617], [9.515, 4.46, 23.251], [5.884, 9.013, 19.642], [6.02, 5.93, 21.857], [4.246, 2.584, 19.849], [7.768, 7.049, 22.146], [2.475, 7.532, 17.93], [8.376, 1.794, 15.421], [2.522, 9.708, 23.239], [0.772, 7.043, 22.144], [5.448, 6.654, 14.988], [9.547, 7.015, 18.192], [2.527, 8.455, 21.654], [7.761, 3.167, 23.619], [4.275, 8.416, 23.612], [9.519, 5.933, 21.864], [2.578, 8.891, 19.519], [4.268, 1.797, 22.139], [0.979, 6.113, 18.361], [0.861, 7.345, 20.06], [7.989, 9.758, 19.624], [0.767, 2.015, 19.961], [0.776, 8.414, 23.611], [6.12, 10.238, 17.998], [2.52, 5.928, 21.854], [9.519, 9.712, 23.244], [2.126, 2.463, 17.708], [8.782, 4.316, 17.682], [0.769, 10.855, 23.67], [7.721, 5.957, 18.64], [7.894, 3.497, 16.087], [5.764, 5.181, 18.767], [2.516, 0.68, 21.85], [0.767, 1.795, 22.144], [2.517, 4.459, 23.247], [4.022, 0.566, 15.196], [6.021, 8.458, 21.654], [0.606, 9.785, 19.315], [4.544, 5.358, 16.286], [6.936, 4.985, 14.955], [9.182, 10.738, 15.617], [9.582, 4.388, 14.872], [4.18, 3.028, 13.93], [2.9, 9.355, 15.878], [7.804, 0.503, 18.34], [3.535, 6.986, 14.239], [0.498, 4.487, 19.437], [2.696, 3.618, 13.231], [6.233, 6.75, 13.011], [9.359, 1.541, 18.156], [3.923, 2.953, 16.077], [8.274, 5.835, 13.515], [7.01, 7.733, 15.486], [4.699, 8.196, 16.395], [9.053, 1.186, 11.946], [6.632, 8.876, 16.792], [4.933, 0.753, 13.2]]}, "run_times": ["melt and quench of 2 cells with the learned potential PET-MAD, 64 runs (164 atoms): 3,528 to 5,524 s each on 4 vCPUs (AMD EPYC).", "r²SCAN relaxation, 128 runs (164 atoms): 132 to 892 s each on 16 vCPUs (AMD EPYC, Intel Xeon).", "HSE06 single point, 4 runs (164 atoms): 434 to 742 s each on 16 vCPUs (AMD EPYC, Intel Xeon)."]}